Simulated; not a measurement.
{"fragment": "C2H6", "formula": "C2H6", "face": "Al₃Ta(110)", "about": "Part of a network of reactions for the thermal atomic layer deposition of Al3Ta on itself. The slab was cut from the crystal at rev-vdW-DF2's lattice (a = 3.846, c = 8.550 Å), and is 8.1 Å thick, with its lowest 57% of atoms held and Al outermost. In rev-vdW-DF2 it had the lowest surface energy of 23 endings of 9 low-index faces that aren't polar, each in its smallest cell, at chemical potentials midway between those of the film's equilibria with its two neighbouring solids. In rev-vdW-DF2's tests of this slab with Cl, CO and an adatom, a finer k-mesh than the energies' moved an energy of adsorption by up to 0.01 eV (0.7%), a wider cell (where the site was the same) by 0.01 eV (0.6%), and more held layers by 0.04 eV (2.3%), where the percentages are of those energies' mean size.", "method": "Plane-wave PAW DFT. rev-vdW-DF2 made the structures and vibrations, from starts that learned potentials proposed, and r²SCAN+rVV10, optB88-vdW and RPBE are single points on those structures. optB88-vdW is close kin to rev-vdW-DF2, so their agreement shows little, and RPBE has no dispersion, so it binds large fragments too weakly. A star marks what is adsorbed. Each fragment is alone in its cell on a clean face, where a film that grows is crowded and rough. Energies are electronic, with no zero-point energy unless they say so. The slab is Al66Ta18, with its lowest 48 atoms held, in a cell of 1.40 nm² by 25 Å, with a dipole correction. Its k-mesh is 2×2 shifted for structures and 3×3 for energies, which are extrapolated from a Gaussian smearing of 0.2 eV. Each energy had a search for lower electronic states. rev-vdW-DF2's also tested for a magnet, and the other methods have spin only where it found one. Free molecules and solids were relaxed in rev-vdW-DF2 too, in cells and meshes of their own, and each method has one cutoff for them and the slab. Atoms count as bonded within 1.22 times the sum of their covalent radii plus 0.1 Å, and hollows of different stacking aren't told apart. Wavenumbers are with the slab held still, so by the reduced mass the stretch of a bond to one of its atoms is too low, by up to about half where that atom is much the lighter.", "search": "The learned potential PET-MAD relaxed 40 starts, which were made by docking it at random sites. It then tried 16 changes to the lowest. Another learned potential relaxed 96 more starts. DFT relaxed 5 of the proposed structures.", "known_errors": ["Against 9 binding energies of H, O and small molecules on Ru, Rh and Ir, derived from measurements, the mean absolute error was 0.33 eV (29% of the mean size) in rev-vdW-DF2, 0.49 (43%) in r²SCAN+rVV10, 0.33 (29%) in optB88-vdW and 0.29 (25%) in RPBE. In rev-vdW-DF2, all of them were too strong. RPBE's error is mostly that of NH₃ and two alkanes, which it binds too weakly or not at all. In rev-vdW-DF2, 7 differences between them of over 0.2 eV (0.61 on average) were 25% off, and 100% had the right sign. So rev-vdW-DF2 missed our pass mark (0.2 eV and 25%, with differences under 50% off and 85% right in sign). Trends between faces are barely tested. No measured case had a halogen, a precursor or a large ligand, or was on Mo or a compound.", "A random 75 early fragments were searched again, about three times as hard and from another seed. In rev-vdW-DF2 that found a state over 0.1 eV lower (3% of a mean formation energy) in 6 of them, by at most 0.8 eV. The larger ones among them had had about 50 to 65 starts on PET-MAD, where later ones have 112."], "adsorption_energy_eV": {"reaction": "C2H6(g) → C2H6*", "rev-vdW-DF2": -0.21, "r²SCAN+rVV10": -0.21, "optB88-vdW": -0.26, "RPBE": 0.08, "range": "0.34 eV, 179% of their mean size (0.05 eV without RPBE)", "signs": "differ, but only by RPBE's"}, "formation_energy_eV": {"reaction": "2 CH4(g) → C2H6* + H2(g)", "rev-vdW-DF2": 0.5, "r²SCAN+rVV10": 0.59, "optB88-vdW": 0.45, "RPBE": 0.91, "range": "0.46 eV, 75% of their mean size (0.14 eV without RPBE)", "signs": "agree"}, "desorption": {"about": "Whole, by detailed balance with an ideal gas, assuming that every collision sticks with no barrier, on 15 sites a nm². It may react sooner. The adsorbate's atoms vibrate harmonically on a rigid slab, with imaginary modes and those under 50 cm⁻¹ raised to that, which understates the entropy of what is loosely bound.", "°C": [200, 300, 400], "rev-vdW-DF2_zero_point_change_on_adsorbing_eV": 0.01, "free_energy_of_adsorption_at_10_Pa_eV": {"rev-vdW-DF2": [0.73, 0.91, 1.09], "r²SCAN+rVV10": [0.73, 0.92, 1.09], "optB88-vdW": [0.68, 0.87, 1.05]}, "log10_rate_constant_per_s": {"rev-vdW-DF2": [12.0, 12.2, 12.3], "r²SCAN+rVV10": [12.0, 12.2, 12.3], "optB88-vdW": [11.4, 11.7, 11.9], "range": [0.6, 0.5, 0.4]}, "unbound_at_this_structure_or_too_weakly_bound_for_a_rate_in": ["RPBE"]}, "in_rev-vdW-DF2": {"bonded": "no bond to the slab", "bonds_to_the_slab_Å": "none, and the nearest contact is 3.28 Å", "own_bonds_Å": {"C1–H2": 1.1, "C1–H3": 1.1, "C1–H4": 1.1, "C1–C5": 1.53, "C5–H6": 1.1, "C5–H7": 1.1, "C5–H8": 1.1}, "bader_charge_e": -0.05, "bader_charges_e": {"C1": 0.03, "H2": -0.03, "H3": -0.02, "H4": -0.01, "C5": 0.03, "H6": -0.02, "H7": -0.03, "H8": -0.01}, "work_function_eV": {"clean": 4.01, "with_it": 3.96}, "largest_move_of_a_slab_atom_Å": 0.0, "wavenumbers_cm-1": "19i 23 48 61 75 91 309 797 800 984 1176 1179 1358 1367 1441 1444 1449 1450 2920 2926 2972 2979 3001 3007", "structure_Å": "C1 0.00 0.00 3.33; H2 -0.29 0.01 2.26; H3 0.09 -1.05 3.63; H4 -0.83 0.44 3.90; C5 1.30 0.76 3.56; H6 2.13 0.33 2.97; H7 1.20 1.82 3.26; H8 1.59 0.75 4.62"}, "run_times": ["a search for a fragment's poses with the learned potential PET-MAD (92 atoms): 185 s on 16 vCPUs (AMD EPYC).", "relaxations with a learned potential, and not DFT (92 atoms): 11 s on one shared H100.", "rev-vdW-DF2 relaxation of a slab, 6 runs (84 to 92 atoms): 35 to 520 s each on 16 vCPUs (AMD EPYC, Intel Xeon).", "rev-vdW-DF2 single point on a slab, with a search for lower electronic states, 3 runs (84 to 92 atoms): 18 to 330 s each on 16 vCPUs (AMD EPYC).", "r²SCAN+rVV10 single point on a slab, with a search for lower electronic states, 2 runs (84 to 92 atoms): 126 to 151 s each on 16 vCPUs (AMD EPYC).", "optB88-vdW single point on a slab, with a search for lower electronic states, 2 runs (84 to 92 atoms): 29 to 107 s each on 16 vCPUs (AMD EPYC, Intel Xeon).", "RPBE single point on a slab, with a search for lower electronic states, 2 runs (84 to 92 atoms): 28 to 40 s each on 16 vCPUs (AMD EPYC).", "rev-vdW-DF2 force constants of an adsorbate by finite differences in the DFT code, 2 runs (92 atoms): 337 to 374 s each on 16 vCPUs (AMD EPYC)."]}